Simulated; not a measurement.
{"formula": "Mn3ZnC", "space_group": "Pm-3m", "property": "surface energy and work function", "of": {"face": "(1 1 0)", "termination": "half a plane of Mn, with MnZnC at 1.40 Å beneath it as cut"}, "method": {"name": "r²SCAN on a slab", "program": "dft", "known_error": "In our r²SCAN tests on four faces of Fe and Ni, work functions were 0.25 to 1.0 eV too low, and Fe's mean surface energy matched measurement; other magnets' are untested."}, "notes": ["The slab was started in the crystal's magnetic order, and no other was tried at the face.", "The surface stress is rough: in our test on one face of a metal, it went from 0.8 to 1.9 N/m with the mesh and the thickness.", "The moments are sizes, for each element's outermost atoms, however deep those lie. Each is within a sphere whose radius is about 0.4 of its atom's shortest bond, so a change in that bond at the face changes the value by that alone.", "The cut leaves half of one plane on each side, and a face that ends in a whole plane can have very different values.", "The cut breaks 35.9 Mn–Mn (2.81 Å), 26.9 Mn–Zn (2.81 Å) and 9.0 Mn–C (1.99 Å) bonds per nm², for the two new faces together.", "The slab is bare and stoichiometric. A learned potential (PET-OMat) chose its cut and starting positions, from which r²SCAN relaxed it. A reconstruction may have been missed, and no other thickness was tried.", "The remaining notes are on the crystal's structure and ground state.", "A non-collinear magnetic order, of which none was calculated, may be lower.", "r²SCAN can give a metal moments that are too large, or that the real one lacks, and can choose the wrong order.", "r²SCAN's large moments on Mn made several metals' volumes over 5% too large in our tests."], "caution": "The crystal's structure or ground state is in some doubt; see the notes after the results.", "structure": {"cell": {"a": 3.97}, "sites": [["Mn", "3c", 0, 0.5, 0.5], ["Zn", "1a", 0, 0, 0], ["C", "1b", 0.5, 0.5, 0.5]], "relaxed_in": "r²SCAN", "starting_structure": "a calculated one from the Materials Project", "slab": {"atoms": 20, "thickness_A": 11.2, "surface_cell": {"a": 3.97, "b": 5.61, "gamma": 90.0}}}, "values": {"surface_energy_J_per_m2": 2.03, "work_function_eV": 3.44, "tensile_surface_stress_averaged_over_directions_N_per_m": 1.3, "outer_atoms_move_out_from_slab_middle_A": {"Mn": -0.31}, "moment_within_spheres_of_topmost_atoms_μB": {"Mn": 3.57}, "their_moment_within_spheres_in_the_crystal_μB": {"Mn": 3.05}}, "ground_state": {"method": "r²SCAN", "program": "dft", "energy_above_hull_meV_per_atom": 0, "magnetic_order": "ferromagnetic", "kind_of_order_is_decided_in_this_method": false}, "notes_on_the_results": {"notes": ["Another cut of this face gives 2.08 J/m², as the mean of its two sides.", "The remaining notes are on the crystal's structure and ground state.", "The magnetic order is undecided, since the lowest states are too close to rank with confidence."]}, "run_times": {"this_property": ["The learned potential PET-OMat, first guess at the structure, which DFT may not use (5 atoms): 7 s on 4 vCPUs (Intel Xeon).", "The learned potential PET-OMat, screening and relaxations of candidate slabs, 3 runs (at most 96 atoms): from 24 s (1 face) to 1.8 min (7 faces) on 16 vCPUs, summing to 2.9 min.", "r²SCAN relaxation in a fixed cell (15 atoms, 100 k-points, spin-polarised, cell with vacuum, 5 steps): 91 s on 4 vCPUs (Intel Xeon 6975P-C).", "r²SCAN relaxation in a fixed cell, 4 runs (spin-polarised, cell with vacuum): from 44 s (25 atoms, 49 k-points, 5 steps) to 2.5 min (50 atoms, 28 k-points, 5 steps) on 16 vCPUs (Intel Xeon), summing to 5.5 min.", "r²SCAN single point, 4 runs (spin-polarised): from 18 s (5 atoms, 3,332 k-points) to 2.8 min (15 atoms, 196 k-points, cell with vacuum) on 4 vCPUs, summing to 4.8 min.", "r²SCAN single point, 5 runs (spin-polarised): from 25 s (25 atoms, 100 k-points, cell with vacuum) to 5.7 min (50 atoms, 60 k-points, cell with vacuum) on 16 vCPUs, summing to 10 min.", "Together these used 5.4 vCPU-hours.", "These runs were for 5 cuts of its faces together."]}}